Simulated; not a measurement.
{"formula": "Ti3Sb", "space_group": "Pmmn", "property": "magnetic ground state among collinear orders", "method": {"name": "r²SCAN", "program": "dft", "known_error": "On metals with no moment on V to Ni or in an f shell in our tests, it told rightly whether a magnet has a net moment or is an antiferromagnet in 4 of 7, gave moments to 7 of 18 that have no magnetic order, and made weak magnets' moments several times too large. Its competing phases and elements may have used any of our builds. Put on one zero, their energies agreed within 0.13 meV per atom in nine of ten, but about one magnetic run in fifty ended in another state."}, "notes": ["The moments are spins alone, and a site's is that within a sphere whose radius is about 0.4 of its atom's shortest bond.", "A label such as Ti1 counts that element's sites, in the structure's order.", "The values with spin–orbit coupling rest on a further run, with no atom moved and the spins started along c. All the others leave it out.", "r²SCAN can give a metal moments that are too large, or that the real one lacks, and can choose the wrong order."], "caution": "Some of these results are doubtful; see the notes after them.", "values": {"magnetic_order": "antiferromagnetic", "kind_of_order_is_decided_in_this_method": true, "net_moment_μB_per_formula_unit": 0.0, "site_moments_μB": {"Ti1": [0.84, -0.84], "Ti2": [0.38, -0.38]}, "with_spin_orbit": {"sizes_of_spin_moments_μB": {"Ti": {"from": 0.36, "to": 0.82}}}, "without_it_on_the_same_k_points": {"sizes_of_spin_moments_μB": {"Ti": {"from": 0.36, "to": 0.82}}}, "list_of_orders": [{"order": "the ground state's order (spins opposed in none of the Ti2–Ti2 pairs at 2.81 Å, all of the Ti1–Ti2 pairs at 2.95 Å and all of the Ti1–Ti1 pairs at 4.02 Å)", "energy_meV_per_magnetic_atom": -38}, {"order": "spins opposed in all of the Ti1–Ti1 pairs at 4.02 Å (0.8 μB on only 1/3 of the Ti)", "energy_meV_per_magnetic_atom": -30}, {"order": "spins opposed in all of the Ti2–Ti2 pairs at 2.81 Å, none of the Ti1–Ti2 pairs at 2.95 Å and none of the Ti1–Ti1 pairs at 4.02 Å (0.2 μB on Ti)", "energy_meV_per_magnetic_atom": -0.6}, {"order": "parallel spins (0.2 μB on only 2/3 of the Ti)", "energy_meV_per_magnetic_atom": 0}]}, "structure": {"origin_choice": 2, "cell": {"a": 4.777, "b": 5.698, "c": 5.239}, "sites": [["Ti", "2a", 0.25, 0.25, 0.1474], ["Ti", "4e", 0.25, 0.5004, 0.6412], ["Sb", "2b", 0.25, 0.75, 0.1587]], "relaxed_in": "r²SCAN", "starting_structure": "a calculated one from the Open Quantum Materials Database"}, "ground_state": {"method": "r²SCAN", "program": "dft", "energy_above_hull_meV_per_atom": 61}, "notes_on_the_results": {"notes": ["By their coarse meshes of k-points, the list's energies can be several meV off.", "The crystal lies 61 meV per atom above another structure of this formula, a measured one (COD 1531827) in space group Pm-3n.", "Spins are opposed in all of the Ti1–Ti1 pairs at 4.03 Å and in none at 4.78 Å. The spins form (001) layers 1.5 to 3.7 Å apart, two up and two down.", "This is the lowest state found from 19 collinear starts. The list's distances and energies, per magnetic atom, are from rougher runs with fewer k-points, on the structure relaxed from parallel spins. With the two compared states relaxed and with the full k-points, this state lies 41 meV per magnetic atom below parallel spins. The list leaves out further states, from +1.9 up. The atoms that count as magnetic here are 1/3 of the Ti."]}}